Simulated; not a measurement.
{"formula": "Mg4AuSn3", "space_group": "P4/mmm", "property": "Mössbauer parameters", "of": {"nucleus": "119Sn"}, "method": {"name": "r²SCAN", "program": "dft", "known_error": "In our tests its isomer shifts missed 27 measured ones by 0.12 mm/s on average, and its splittings were typically a quarter off, and too large for tin(II)."}, "notes": ["The parameters are for atoms at rest. The splitting has the sign of eQVzz, for the excited nucleus's tabulated quadrupole moment Q of −132 mb (Stone, IAEA, INDC(NDS)-0833, 2021). A site's number counts its element's sites in the structure's order.", "The isomer shift is against CaSnO₃ or SnO₂, from the density at the nucleus by a straight line that is fitted to measured shifts. How well it ranks similar crystals hasn't been tested.", "Spin–orbit coupling is left out, which can move the gradients at and beside Au and Sn. In our tests it moved some heavy elements' by next to nothing, and Bi's in Bi₂Se₃ by over half.", "The remaining notes are on the crystal's structure and ground state.", "r²SCAN puts grey tin, the reference for Sn, about 0.1 eV per atom too far below white tin, the metal (against the real difference in Mehl et al., arXiv:2010.07168). So a metal's formation energy can be about 0.1 eV too high for each Sn atom, as our fit to measured intermetallics also finds, with a wide scatter. That changes its energy above the hull only where elemental Sn is a competing phase."], "values": {"sites": {"Sn1": {"isomer_shift_mm_per_s": 2.44, "quadrupole_splitting_mm_per_s": 0.96, "Vzz_1e21_V_per_m2": -11.6, "asymmetry": 0, "Vzz_axis": "along c"}, "Sn2": {"isomer_shift_mm_per_s": 2.47, "quadrupole_splitting_mm_per_s": 0.72, "Vzz_1e21_V_per_m2": -8.65, "asymmetry": 0, "Vzz_axis": "along c"}}, "mean_isomer_shift_mm_per_s": 2.46}, "structure": {"cell": {"a": 3.259, "c": 16.568}, "sites": [["Mg", "2g", 0, 0, 0.098], ["Mg", "2g", 0, 0, 0.3681], ["Au", "1c", 0.5, 0.5, 0], ["Sn", "1d", 0.5, 0.5, 0.5], ["Sn", "2h", 0.5, 0.5, 0.236]], "relaxed_in": "r²SCAN", "starting_structure": "a calculated one from the Alexandria database"}, "ground_state": {"method": "r²SCAN", "program": "dft", "energy_above_hull_meV_per_atom": 116, "magnetic_order": "none"}, "notes_on_the_results": {"notes": ["By Löwdin's projections, Sn1's valence shell holds 1.74 s and 3.32 p electrons, of which the p orbital along the axis of Vzz holds 1.36 electrons, and the two across it 0.98 each on average; Sn2's valence shell holds 1.74 s and 3.31 p electrons, of which the p orbital along the axis of Vzz holds 1.34 electrons, and the two across it 0.98 each on average. These counts move charge from anions to cations, so they compare only between sites with like neighbours, and to about 0.03 electron. They can explain a change of tens of percent in a gradient, but no smaller one. In a few test crystals an s electron was worth about +3.6 mm/s of shift, and a p electron −0.4."]}, "run_times": {"this_property": ["r²SCAN single point with electric field gradients (8 atoms, 2,352 k-points): 9 s on 16 vCPUs (AMD EPYC).", "r²SCAN single point with electric field gradients (8 atoms, 1,176 k-points): 26 s on 4 vCPUs (Intel Xeon).", "r²SCAN single point (8 atoms, 484 k-points): 30 s on 4 vCPUs (Intel Xeon).", "Together these used 6.1 vCPU-minutes."]}}